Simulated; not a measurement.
{"material": "amorphous SiO₂/largely crystalline HfO₂ with an oxide layer of 50% Lu and 50% V", "family": "dipole layers between amorphous silica and largely crystalline hafnia", "design": {"dopant": "V", "codopant": "Lu", "share": 50}, "added_cations_1e14_per_cm2": {"Lu": 3.63, "V": 3.63}, "method": "Learned potentials made this structure. NEP89 quenched the two films, and PET-MAD relaxed them, and then, with every mass set to 25 u, melted the middle of the stack at 5000 K, held it at 3200 K for 4.5 ps, cooled it to 1400 K in 9 ps and then to 100 K, and relaxed it. r²SCAN at 500 eV (PAW, Γ point, dipole correction) then relaxed it for up to 12 steps, towards 0.12 eV/Å. Atoms tagged 0 stayed where the potentials put them, and those tagged 2 moved as one body. The undoped stacks' and crystalline oxides' values were calculated beforehand in the DFT code, with the same PAW files. A threshold shift is the vacuum step of a blank, which is the same stack with a layer of HfO₂, less this stack's.", "check_against_measurements": "This method missed its check: for six elements, differences between mean shifts were 0.32 V off, where 0.25 was allowed and predicting no change gives 0.44. That supports a large change's direction, and not its size. The other quantities are unchecked. No measured shift was compared for Lu. No measured shift was compared for V.", "limits": "There is no silicon channel, gate metal or fixed charge, and the layer was put at the interface by hand. The potentials have no explicit long-range electrostatics. PET-MAD's energies favour large dipoles more than r²SCAN's do, so it probably exaggerates differences between layers. The slab's free faces can set its gap. The melt's height is fixed by an assumed volume for each oxide, which the added thickness mostly repeats.", "note": "This is one small glass. Its step scatters from glass to glass by 0.6 to 1.2 V, depending on the layer, so only the mean of many is a prediction. A state's shares are as the DFT code divides it among the atoms, and another division would give other shares.", "zero_of_the_shifts": "The blank only adds HfO₂ to HfO₂, which should shift nothing, yet its vacuum step lies 0.26 ± 0.05 V from that of the stack with no layer, for an unknown cause. So the zero of these shifts is unsure by about that much, and those from the blank were mostly more negative than the measured ones. This layer's mean shift is negative from the blank and positive from the stack with no layer, so the calculation doesn't show which way it moves a threshold.", "threshold_shift_of_all_cells_V": {"mean": -0.132, "standard_error": 0.076, "cells": 128, "mean_from_the_stack_with_no_layer": 0.132}, "r2SCAN": {"vacuum_step_hafnia_less_silica_eV": -1.388, "slab_gap_eV": 2.435, "highest_filled_state_shares": {"O": 0.93, "Si": 0.0, "Hf": 0.06, "V": 0.01, "Lu": 0.0}, "lowest_empty_state_shares": {"O": 0.27, "Si": 0.01, "Hf": 0.01, "V": 0.7, "Lu": 0.01}, "threshold_shift_V": -0.074, "largest_force_left_eV_per_angstrom": 0.114, "dopants": {"Lu": {"effective_coordination_number": 5.21, "oxygen_bond_angstrom": 2.211, "share_of_its_oxygens_on_Si": 0.52, "share_of_its_oxygens_on_Hf": 0.3}, "V": {"effective_coordination_number": 4.06, "oxygen_bond_angstrom": 1.74, "share_of_its_oxygens_on_Si": 0.24, "share_of_its_oxygens_on_Hf": 0.47}}, "Si_O_Si_bridges": 43, "oxygens_on_one_Si": 10, "O_O_bonds": 0}, "structure_from_the_learned_potentials": {"cell_angstrom": [10.5, 10.5, 30.0], "elements": "O Si O O O O O O O O O O O Si Si Si O O Si Si O O O O Si Si O Si Si O Si O Si O O O O Si O Si Si O O O Si O O O O O Si O O O O O O O Si O Si O Si O O Si Si Si Si O O O Hf O O Hf Hf O O O O O O O O O O O O Hf O O O Hf O Hf O O O O O O Hf O Hf O O Hf Hf Hf O O Hf O O O Hf Hf O O O O Hf O Hf Hf O Hf O Hf O Hf O O Hf Hf O O O Hf O O O Hf O O O O V Lu V O Lu O O V O O O O Lu O O O V O Lu O", "tags": "011001110001000011001101111100011001001110000010100101100001111000110011111211222221112122211112112122211122112122221122112121221122211222111212111111111111111111111111", "positions_angstrom": [[9.02, 7.674, 6.301], [8.264, 4.888, 13.781], [2.747, 6.494, 11.27], [6.569, 7.898, 8.911], [5.704, 0.952, 7.953], [4.692, 6.467, 13.052], [7.376, 5.944, 12.857], [2.289, 1.952, 9.761], [7.184, 9.766, 6.363], [5.627, 4.313, 5.735], [6.888, 3.154, 7.62], [0.904, 3.345, 11.721], [9.786, 10.264, 6.261], [10.114, 6.482, 6.639], [3.222, 9.884, 6.581], [6.782, 3.162, 5.992], [7.259, 4.119, 14.797], [10.083, 5.793, 12.046], [4.653, 4.762, 7.001], [9.652, 3.538, 6.276], [5.752, 6.024, 10.676], [0.526, 7.348, 10.351], [3.261, 10.345, 8.133], [5.942, 2.21, 10.041], [5.884, 5.665, 12.251], [1.764, 6.377, 9.981], [2.188, 9.91, 10.464], [9.944, 7.38, 11.553], [9.175, 4.836, 8.898], [6.327, 1.685, 5.501], [5.993, 0.391, 6.429], [7.166, 10.134, 10.241], [3.23, 10.13, 11.707], [0.166, 2.249, 6.134], [3.303, 5.57, 6.576], [8.949, 3.696, 12.847], [5.41, 5.811, 7.967], [2.508, 6.942, 6.993], [4.64, 0.23, 10.991], [6.814, 0.878, 13.994], [7.798, 8.764, 9.622], [2.224, 7.022, 8.586], [3.272, 8.268, 6.501], [9.987, 6.098, 8.231], [8.67, 9.215, 6.792], [1.891, 0.118, 5.96], [8.565, 7.911, 10.774], [4.352, 3.371, 7.837], [6.626, 1.147, 12.34], [10.084, 5.055, 5.829], [0.534, 0.724, 6.663], [9.468, 4.068, 10.254], [1.067, 7.062, 6.282], [2.85, 0.798, 12.699], [5.59, 1.923, 14.473], [8.748, 9.251, 8.413], [8.274, 3.358, 5.42], [9.363, 3.619, 7.859], [5.638, 2.512, 8.426], [3.476, 3.714, 11.16], [6.178, 0.732, 10.818], [5.683, 4.091, 12.726], [10.024, 4.193, 11.742], [4.597, 10.316, 5.861], [0.81, 0.624, 8.293], [6.348, 6.304, 9.166], [2.058, 3.407, 10.524], [3.244, 7.166, 12.645], [2.168, 0.381, 9.183], [7.698, 5.417, 9.162], [9.438, 5.455, 14.719], [1.6, 4.763, 9.676], [0.484, 7.902, 19.025], [0.028, 6.323, 20.308], [7.178, 6.231, 20.184], [1.936, 0.875, 24.148], [1.933, 10.497, 20.452], [7.434, 0.955, 20.274], [3.686, 7.274, 24.579], [3.685, 10.081, 24.52], [7.184, 10.083, 24.528], [7.187, 2.024, 24.578], [3.686, 4.831, 24.525], [3.587, 8.992, 20.972], [7.14, 3.704, 20.919], [2.076, 6.66, 18.92], [8.926, 4.878, 22.572], [2.058, 9.201, 18.878], [8.935, 7.599, 22.764], [8.935, 0.877, 24.15], [5.434, 10.126, 22.566], [7.122, 3.481, 17.196], [6.057, 7.085, 15.45], [5.55, 10.429, 20.385], [0.243, 8.97, 20.869], [1.936, 6.126, 24.152], [5.477, 4.211, 18.857], [5.458, 1.582, 18.924], [8.925, 10.126, 22.566], [9.145, 8.921, 18.7], [7.184, 4.834, 24.533], [5.435, 4.878, 22.571], [5.437, 0.876, 24.152], [3.57, 8.718, 12.37], [6.269, 5.36, 17.237], [3.853, 6.348, 20.606], [3.686, 2.022, 24.578], [0.187, 3.462, 23.052], [0.055, 2.523, 19.144], [1.94, 5.271, 20.447], [1.934, 4.873, 22.57], [8.145, 1.297, 14.732], [3.688, 8.711, 23.049], [1.937, 2.347, 22.76], [5.436, 7.599, 22.766], [1.933, 10.122, 22.565], [3.761, 7.907, 19.214], [8.854, 5.222, 20.542], [0.184, 10.081, 24.518], [0.187, 7.274, 24.578], [10.423, 0.95, 20.398], [8.995, 4.0, 19.048], [0.186, 8.711, 23.048], [3.73, 1.012, 20.637], [7.186, 3.467, 23.055], [8.844, 10.031, 20.416], [7.187, 7.275, 24.58], [3.687, 3.462, 23.052], [0.289, 3.75, 20.908], [7.239, 2.632, 19.064], [0.188, 2.022, 24.577], [8.935, 6.128, 24.155], [5.438, 2.349, 22.766], [8.914, 1.723, 18.112], [5.522, 5.239, 20.558], [5.437, 6.127, 24.156], [8.936, 2.35, 22.764], [0.185, 4.832, 24.523], [3.706, 3.514, 14.08], [3.712, 2.508, 19.195], [3.595, 3.789, 20.803], [1.936, 7.596, 22.762], [1.723, 4.082, 18.8], [7.186, 8.716, 23.052], [4.732, 6.605, 17.822], [0.394, 3.044, 16.792], [10.483, 7.542, 17.07], [4.319, 8.824, 16.048], [5.97, 8.767, 15.707], [0.145, 7.132, 14.704], [8.661, 8.033, 17.023], [1.91, 1.548, 19.026], [8.749, 2.735, 16.112], [7.949, 6.509, 17.347], [7.044, 9.096, 16.994], [1.888, 3.902, 17.03], [2.071, 5.367, 16.219], [6.32, 9.863, 14.316], [5.186, 9.23, 18.94], [4.947, 4.8, 15.81], [4.24, 2.283, 12.324], [3.28, 2.964, 17.09], [10.26, 8.151, 12.899], [7.163, 9.044, 20.991], [5.288, 3.673, 14.504], [2.365, 7.017, 14.009], [3.81, 6.689, 15.717], [8.844, 8.263, 15.4]]}, "structure_after_r2SCAN": {"cell_angstrom": [10.5, 10.5, 30.0], "elements": "O Si O O O O O O O O O O O Si Si Si O O Si Si O O O O Si Si O Si Si O Si O Si O O O O Si O Si Si O O O Si O O O O O Si O O O O O O O Si O Si O Si O O Si Si Si Si O O O Hf O O Hf Hf O O O O O O O O O O O O Hf O O O Hf O Hf O O O O O O Hf O Hf O O Hf Hf Hf O O Hf O O O Hf Hf O O O O Hf O Hf Hf O Hf O Hf O Hf O O Hf Hf O O O Hf O O O Hf O O O O V Lu V O Lu O O V O O O O Lu O O O V O Lu O", "tags": "011001110001000011001101111100011001001110000010100101100001111000110011111211222221112122211112112122211122112122221122112121221122211222111212111111111111111111111111", "positions_angstrom": [[9.02, 7.674, 6.301], [8.287, 5.002, 13.724], [2.774, 6.54, 11.253], [6.569, 7.898, 8.911], [5.704, 0.952, 7.953], [4.711, 6.578, 13.064], [7.386, 6.043, 12.81], [2.27, 1.964, 9.743], [7.184, 9.766, 6.363], [5.627, 4.313, 5.735], [6.888, 3.154, 7.62], [0.942, 3.397, 11.735], [9.786, 10.264, 6.261], [10.114, 6.482, 6.639], [3.222, 9.884, 6.581], [6.782, 3.162, 5.992], [7.266, 4.176, 14.678], [10.094, 5.864, 12.038], [4.653, 4.762, 7.001], [9.652, 3.538, 6.276], [5.732, 6.056, 10.669], [0.536, 7.366, 10.317], [3.261, 10.345, 8.133], [5.985, 2.257, 10.017], [5.882, 5.74, 12.248], [1.778, 6.387, 9.978], [2.199, 9.944, 10.482], [9.951, 7.442, 11.508], [9.175, 4.836, 8.898], [6.327, 1.685, 5.501], [5.993, 0.391, 6.429], [7.129, 10.157, 10.259], [3.247, 10.203, 11.707], [0.166, 2.249, 6.134], [3.303, 5.57, 6.576], [9.002, 3.783, 12.857], [5.41, 5.811, 7.967], [2.508, 6.942, 6.993], [4.64, 0.351, 11.025], [6.827, 1.037, 13.974], [7.773, 8.797, 9.618], [2.224, 7.022, 8.586], [3.272, 8.268, 6.501], [9.987, 6.098, 8.231], [8.67, 9.215, 6.792], [1.891, 0.118, 5.96], [8.562, 7.944, 10.754], [4.352, 3.371, 7.837], [6.643, 1.301, 12.326], [10.084, 5.055, 5.829], [0.534, 0.724, 6.663], [9.501, 4.1, 10.261], [1.067, 7.062, 6.282], [2.834, 0.823, 12.738], [5.591, 2.042, 14.496], [8.748, 9.251, 8.413], [8.274, 3.358, 5.42], [9.363, 3.619, 7.859], [5.638, 2.512, 8.426], [3.508, 3.678, 11.158], [6.188, 0.813, 10.826], [5.646, 4.202, 12.746], [10.07, 4.255, 11.741], [4.597, 10.316, 5.861], [0.81, 0.624, 8.293], [6.348, 6.304, 9.166], [2.086, 3.408, 10.524], [3.271, 7.262, 12.596], [2.168, 0.381, 9.183], [7.698, 5.417, 9.162], [9.403, 5.605, 14.713], [1.636, 4.774, 9.687], [0.41, 8.273, 18.87], [-0.126, 6.672, 20.107], [6.966, 6.371, 19.563], [1.856, 1.261, 23.974], [1.876, 10.855, 20.287], [7.338, 1.314, 20.205], [3.605, 7.659, 24.406], [3.605, 10.466, 24.346], [7.104, 10.468, 24.354], [7.107, 2.41, 24.404], [3.606, 5.217, 24.352], [3.528, 9.36, 20.796], [7.049, 4.091, 20.76], [1.965, 6.996, 18.772], [8.846, 5.264, 22.398], [1.986, 9.555, 18.719], [8.855, 7.985, 22.59], [8.855, 1.263, 23.976], [5.354, 10.512, 22.393], [7.179, 3.95, 17.16], [6.124, 7.247, 15.492], [5.471, 10.728, 20.207], [0.168, 9.327, 20.7], [1.856, 6.511, 23.978], [5.288, 4.384, 18.721], [5.416, 1.825, 18.721], [8.845, 10.512, 22.392], [9.114, 9.317, 18.514], [7.104, 5.219, 24.36], [5.355, 5.263, 22.397], [5.357, 1.262, 23.978], [3.662, 8.788, 12.306], [6.334, 5.807, 17.323], [3.733, 6.709, 20.476], [3.606, 2.407, 24.404], [0.107, 3.848, 22.878], [0.005, 2.848, 19.015], [1.805, 5.617, 20.284], [1.853, 5.259, 22.396], [8.156, 1.429, 14.727], [3.608, 9.097, 22.875], [1.857, 2.733, 22.587], [5.356, 7.984, 22.593], [1.853, 10.508, 22.391], [3.661, 8.246, 19.052], [8.701, 5.579, 20.326], [0.104, 10.467, 24.344], [0.107, 7.659, 24.404], [10.372, 1.308, 20.283], [8.967, 4.296, 18.954], [0.106, 9.096, 22.874], [3.687, 1.367, 20.478], [7.106, 3.853, 22.881], [8.775, 10.414, 20.237], [7.107, 7.661, 24.407], [3.607, 3.848, 22.878], [0.256, 4.114, 20.747], [7.14, 2.944, 18.95], [0.108, 2.408, 24.403], [8.854, 6.514, 23.981], [5.358, 2.735, 22.592], [8.824, 2.009, 18.043], [5.305, 5.508, 20.359], [5.357, 6.512, 23.982], [8.856, 2.736, 22.59], [0.105, 5.218, 24.349], [3.718, 3.682, 14.171], [3.698, 2.821, 19.025], [3.522, 4.139, 20.652], [1.856, 7.982, 22.589], [1.671, 4.417, 18.632], [7.105, 9.102, 22.878], [4.624, 6.854, 17.767], [0.334, 3.294, 16.695], [10.51, 7.994, 16.864], [4.317, 8.984, 15.911], [5.976, 8.958, 15.611], [0.149, 7.3, 14.648], [8.683, 8.394, 16.828], [1.856, 1.888, 18.89], [8.717, 2.986, 16.027], [8.104, 6.862, 17.25], [7.02, 9.41, 16.872], [1.83, 4.158, 16.886], [2.008, 5.63, 16.087], [6.322, 10.003, 14.197], [5.121, 9.519, 18.762], [5.055, 5.008, 15.837], [4.239, 2.337, 12.474], [3.217, 3.224, 16.947], [10.293, 8.26, 12.816], [7.119, 9.359, 20.799], [5.321, 3.842, 14.575], [2.367, 7.162, 13.937], [3.85, 6.834, 15.6], [8.775, 8.494, 15.188]]}, "run_times": ["melt and quench of 2 cells with the learned potential PET-MAD, 64 runs (168 atoms): 2,407 to 5,410 s each on 4 vCPUs (AMD EPYC, Intel Xeon).", "r²SCAN relaxation, 128 runs (168 atoms): 108 to 1,601 s each on 16 vCPUs (AMD EPYC, Intel Xeon).", "HSE06 single point, 4 runs (168 atoms): 664 to 1,218 s each on 16 vCPUs (AMD EPYC, Intel Xeon)."]}